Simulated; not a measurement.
{"formula": "C11H9N5O", "space_group": "P2_1", "property": "orbital make-up of the electronic states", "method": {"name": "r²SCAN+rVV10, with Löwdin's projections of the states", "program": "our DFT code", "known_error": "In our tests on 61 crystals, our DFT code and VASP agreed within 0.05 eV on a centre and 1 point on a share nine times in ten, but another choice of orbitals often changes a share by 10 to 60% of itself, and typically moves a centre by 0.1 eV, or by 0.3 for an early metal's d and 0.7 for a metal's p."}, "notes": ["Our DFT code projects the states on free atoms' orbitals, made orthogonal by Löwdin's method, and our own script averages over energy, so counts and shares are approximate.", "A shell's centre is the mean energy of the middle 80% of its filled states, over all its element's atoms, and its marks are the means around their 10% and 90% points. Its count includes its share of the bonds, so a formally empty shell has one too.", "Energies are from the valence-band top, and states are counted down to −12 eV. A shell may have gaps between its marks, so its centre is a mean and needn't be a level. Weight in a distant band can pull a mark far out, and the centre too.", "The shares of the highest filled and the lowest empty state are means over any states that are degenerate with them. Those within 0.3 eV can differ, since a flatter band nearby can outweigh that state.", "The rest of the states lies in shells that aren't named, such as most elements' outer s, or in no orbital, as between the atoms.", "The remaining notes are on the crystal's structure and ground state.", "In a crystal of molecules, the gap in r²SCAN+rVV10 was typically 35 to 45% narrower than by G₀W₀ in our tests."], "caution": "Some of these results are doubtful; see the notes after them.", "values": {"filled_shells": {"C 2p": {"electrons_per_atom": 2.6, "centre_eV": -5.33, "lower_mark_eV": -9.7, "upper_mark_eV": -1.4}, "H 1s": {"electrons_per_atom": 0.7, "centre_eV": -6.27, "lower_mark_eV": -10.3, "upper_mark_eV": -3.3}, "O 2p": {"electrons_per_atom": 4.7, "centre_eV": -3.21, "lower_mark_eV": -6.5, "upper_mark_eV": -0.9}, "N 2p": {"electrons_per_atom": 3.4, "centre_eV": -4.42, "lower_mark_eV": -9.7, "upper_mark_eV": -1.0}}, "shares_within_0.3_eV_of_the_valence_band_top_percent": {"N 2p": 48, "C 2p": 39, "O 2p": 12, "the rest": 1}, "shares_within_0.3_eV_of_the_conduction_band_bottom_percent": {"C 2p": 66, "N 2p": 26, "H 1s": 1, "O 2p": 1, "the rest": 6}, "shares_of_the_highest_filled_state_percent": {"N 2p": 54, "C 2p": 34, "O 2p": 11, "the rest": 1}, "shares_of_the_lowest_empty_state_percent": {"C 2p": 65, "N 2p": 26, "O 2p": 2, "H 1s": 1, "the rest": 6}}, "structure": {"cell": {"a": 4.536, "b": 18.924, "c": 5.8, "beta": 101.52}, "sites": [["C", "2a", 0.0479, 0, 0.343], ["C", "2a", 0.0551, 0.9612, 0.5483], ["C", "2a", 0.1395, 0.2018, 0.7764], ["C", "2a", 0.1161, 0.7317, 0.3657], ["C", "2a", 0.1389, 0.4044, 0.4552], ["C", "2a", 0.1188, 0.6575, 0.6606], ["C", "2a", 0.1892, 0.2431, 0.9833], ["C", "2a", 0.1556, 0.4798, 0.8587], ["C", "2a", 0.2467, 0.0637, 0.3445], ["C", "2a", 0.275, 0.1415, 0.6935], ["C", "2a", 0.3416, 0.4223, 0.8457], ["H", "2a", 0.133, 0.3723, 0.2988], ["H", "2a", 0.2113, 0.9755, 0.7086], ["H", "2a", 0.174, 0.509, 1.022], ["H", "2a", 0.2079, 0.6372, 0.8363], ["H", "2a", 0.2616, 0.0795, 0.1661], ["H", "2a", 0.3661, 0.2391, 0.1387], ["H", "2a", 0.3839, 0.82, 0.299], ["H", "2a", 0.4719, 0.053, 0.445], ["H", "2a", 0.5026, 0.4044, 0.9993], ["O", "2a", 0.4883, 0.1061, 0.7985], ["N", "2a", 0.0183, 0.7933, 0.0323], ["N", "2a", 0.1305, 0.1236, 0.4606], ["N", "2a", 0.203, 0.7856, 0.2452], ["N", "2a", 0.2527, 0.7104, 0.5833], ["N", "2a", 0.3359, 0.3854, 0.649]], "relaxed_in": "r²SCAN+rVV10", "starting_structure": "a measured one from the Crystallography Open Database"}, "ground_state": {"method": "r²SCAN+rVV10", "program": "our DFT code", "energy_above_hull_meV_per_atom": 221, "magnetic_order": "none"}, "notes_on_the_results": {"notes": ["What a shell has below the lowest energy that is counted, as in the 2s bands of N, O and F, is left out, so its count can be short. That limit may run through a band here, so the marks and centres of H 1s may depend on it."]}, "run_times": {"this_property": ["Our DFT code, r²SCAN+rVV10 single point with density of states (52 atoms, 90 k-points, 390-point k-mesh for the density of states): 96 s on 16 vCPUs (AMD EPYC)."]}}